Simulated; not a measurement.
{"formula": "KGd2AgSe4", "space_group": "Cmcm", "property": "magnetic ground state among collinear orders", "method": {"name": "r²SCAN+rVV10", "program": "dft", "known_error": "On compounds whose moments are Gd's in our tests, it told rightly whether a magnet has a net moment or is an antiferromagnet in 74 of 88, and gave a net moment to 14 of the 68 antiferromagnets. Its competing phases and elements may have used any of our builds. Put on one zero, their energies agreed within 0.13 meV per atom in nine of ten, but about one magnetic run in fifty ended in another state."}, "notes": ["The moments are spins alone, and a site's is that within a sphere whose radius is about 0.4 of its atom's shortest bond.", "The gap in r²SCAN+rVV10 is typically 20 to 30% too narrow, by our tests."], "caution": "Some of these results are doubtful; see the notes after them.", "values": {"magnetic_order": "antiferromagnetic", "kind_of_order_is_decided_in_this_method": true, "net_moment_μB_per_formula_unit": 0.0, "site_moments_μB": {"Gd": [6.99, -6.99]}, "list_of_orders": [{"order": "the ground state's order (spins opposed in all of the Gd–Gd pairs at 4.17 Å, none at 4.20 Å, all at 4.37 Å, all at 5.37 Å and all at 5.92 Å)", "energy_meV_per_magnetic_atom": -3.7}, {"order": "spins opposed in all of the Gd–Gd pairs at 4.17 Å, none at 4.20 Å, all at 4.37 Å, none at 5.37 Å and all at 5.92 Å", "energy_meV_per_magnetic_atom": -3.7}, {"order": "spins opposed in none of the Gd–Gd pairs at 4.17 Å, all at 4.20 Å, half at 4.37 Å, none at 5.37 Å and all at 5.92 Å", "energy_meV_per_magnetic_atom": -3.2}, {"order": "spins opposed in none of the Gd–Gd pairs at 4.17 Å, all at 4.20 Å, half at 4.37 Å, all at 5.37 Å and all at 5.92 Å", "energy_meV_per_magnetic_atom": -3.1}, {"order": "parallel spins", "energy_meV_per_magnetic_atom": 0}]}, "structure": {"cell": {"a": 4.197, "b": 13.932, "c": 14.684}, "sites": [["K", "4c", 0, 0.1206, 0.25], ["Ag", "4c", 0, 0.8408, 0.25], ["Gd", "8f", 0, 0.368, 0.0671], ["Se", "4a", 0, 0, 0], ["Se", "4c", 0, 0.4499, 0.25], ["Se", "8f", 0, 0.2683, 0.6058]], "relaxed_in": "r²SCAN+rVV10", "starting_structure": "a calculated one, made by putting other elements into a structure from the Materials Project or the Crystallography Open Database and relaxing it with the learned potential PET-OMat"}, "ground_state": {"method": "r²SCAN+rVV10", "program": "dft", "energy_above_hull_meV_per_atom": 11}, "notes_on_the_results": {"notes": ["By their coarse meshes of k-points, the list's energies can be several meV off.", "Spins are opposed in all of the Gd–Gd pairs at 4.17 Å and in none at 4.20 Å. The spins form alternating (001) layers, 2.0 to 5.4 Å apart. The pairs that Se bridges at over 140° are Gd–Se–Gd at 5.92 Å (180°), all opposed.", "This is the lowest state found from 13 collinear starts. The list's distances and energies, per Gd, are from rougher runs with fewer k-points, on the structure relaxed from parallel spins. With the full k-points, and relaxed only where that promised a gain, this state lies 3.6 meV per Gd below parallel spins. Relaxing this order promised next to no gain, so its structure is the one to which the parallel start relaxed. The list leaves out further states, from −2.1 up."]}}